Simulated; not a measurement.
{"formula": "MnNiRuGe", "space_group": "F-43m", "property": "relaxed structure and formation energy", "method": {"name": "r²SCAN", "program": "dft", "known_error": "On magnetic metals in our tests, it missed measured formation enthalpies by 0.08 eV per atom and volumes by 2% on average. Its competing phases and elements may have used any of our builds. Put on one zero, their energies agreed within 0.13 meV per atom in nine of ten, but about one magnetic run in fifty ended in another state."}, "notes": ["A learned potential took the relaxation's first steps, and DFT finished it. No distortion of lower symmetry was looked for, except any that an order of spins or orbitals brings, so the crystal may be unstable against one.", "The hull is built from a list of measured and predicted phases of these elements, in the same method. Most of those were relaxed by a learned potential and then loosely by DFT, which in a few left the potential's cell as it was.", "In our tests the cohesive energies of 22 transition metals missed by 0.4 eV per atom on average, and a compound carries its elements' errors in proportion.", "The states at the Fermi level are averaged over about 0.1 eV.", "Our list of phases has no other structure of this formula, so none was compared.", "r²SCAN can give a metal moments that are too large, or that the real one lacks, and can choose the wrong order."], "values": {"formation_energy_eV_per_atom": -0.288, "energy_above_hull_meV_per_atom": 44, "cohesive_energy_eV_per_atom": 4.8, "band_gap_eV": 0.0, "states_at_fermi_level_per_eV_per_atom": 0.27, "unenhanced_sommerfeld_coefficient_mJ_per_K2_per_mol_of_atoms": 0.63, "density_g_per_cm3": 9.25, "volume_Å3_per_atom": 12.9, "magnetic_order": "ferromagnetic", "kind_of_order_is_decided_in_this_method": true, "net_moment_μB_per_formula_unit": 5.0, "dimensions_of_bonding": 3, "is_polar": false, "nearest_neighbours_Å": {"Mn–Ni": 2.56, "Mn–Ru": 2.56, "Ni–Ge": 2.56}, "neighbours": {"Mn": "4 Ni at 2.56 Å, 4 Ru at 2.56 Å and 6 Ge at 2.95 Å", "Ni": "4 Mn at 2.56 Å, 4 Ge at 2.56 Å and 6 Ru at 2.95 Å", "Ru": "4 Mn at 2.56 Å, 4 Ge at 2.56 Å and 6 Ni at 2.95 Å", "Ge": "4 Ni at 2.56 Å, 4 Ru at 2.56 Å and 6 Mn at 2.95 Å"}, "lowest_mixture_of_other_formulas": [{"formula": "Ru2MnGe", "space_group": "Fm-3m", "share_of_atoms": 0.5, "formation_energy_eV_per_atom": -0.352, "structure_is_from": "the Materials Project"}, {"formula": "Mn6Ni16Ge7", "space_group": "Fm-3m", "share_of_atoms": 0.33, "formation_energy_eV_per_atom": -0.304, "structure_is_from": "the Materials Project"}, {"formula": "MnNiGe", "space_group": "P-62m", "share_of_atoms": 0.102, "formation_energy_eV_per_atom": -0.334, "structure_is_from": "our own calculations"}, {"formula": "Mn2Ni3Ge", "space_group": "P6_3/mmc", "share_of_atoms": 0.068, "formation_energy_eV_per_atom": -0.312, "structure_is_from": "our own calculations"}], "energy_above_that_mixture_meV_per_atom": 44}, "structure": {"cell": {"a": 5.91}, "sites": [["Mn", "4a", 0, 0, 0], ["Ni", "4c", 0.25, 0.25, 0.25], ["Ru", "4d", 0.75, 0.75, 0.75], ["Ge", "4b", 0.5, 0.5, 0.5]], "relaxed_in": "r²SCAN", "before_relaxation": {"source": "a calculated one from the Open Quantum Materials Database", "space_group": "F-43m", "cell": {"a": 5.937}, "sites": [["Mn", "4a", 0, 0, 0], ["Ni", "4c", 0.25, 0.25, 0.25], ["Ru", "4d", 0.75, 0.75, 0.75], ["Ge", "4b", 0.5, 0.5, 0.5]]}}, "notes_on_the_results": {"notes": ["The formation energy is relative to antiferromagnetic δ-Mn (lower in r²SCAN than its usual form), ferromagnetic fcc Ni, hcp Ru and diamond Ge."]}, "run_times": {"relaxation_and_ground_state": ["The learned potential PET-OMat, first guess at the structure, which DFT may not use (4 atoms): 9 s on 4 vCPUs (AMD EPYC).", "r²SCAN single point, 10 runs (spin-polarised): from 4 s (4 atoms, 6×6×6 k-mesh) to 1.8 min (8 atoms, 810 k-points) on 4 vCPUs (Intel Xeon), summing to 4.3 min.", "r²SCAN relaxation (4 atoms, 9×9×9 k-mesh, spin-polarised, 5 steps): 10 s on 4 vCPUs (Intel Xeon).", "r²SCAN relaxation, 5 runs (spin-polarised): from 11 s (8 atoms, 384 k-points, 3 steps) to 4.7 min (8 atoms, 384 k-points, 10 steps) on 16 vCPUs (Intel Xeon), summing to 6.0 min.", "r²SCAN single point with band energies, 4 runs (4 atoms, 16×16×16 k-mesh, spin-polarised): from 12 s (bands at 2 k-points) to 17 s (bands at 145 k-points) on 4 vCPUs (Intel Xeon), summing to 55 s.", "Together these used 2.0 vCPU-hours."]}}